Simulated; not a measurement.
{"formula": "SrFe2O(BO3)2", "space_group": "R32", "property": "magnetic ground state among collinear orders", "method": {"name": "r²SCAN+U (U = 2.5 eV on Fe)", "program": "dft", "known_error": "On oxides and halides with a U in our tests, it told rightly whether a magnet has a net moment or is an antiferromagnet in 158 of 184, missed measured ordered moments by 0.3 μB on average, and gave an order to 10 of 11 that really have none. Its competing phases and elements may have used any of our builds. Put on one zero, their energies agreed within 0.13 meV per atom in nine of ten, but about one magnetic run in fifty ended in another state."}, "notes": ["The moments are spins alone, and a site's is that within a sphere whose radius is about 0.4 of its atom's shortest bond.", "A label such as O2 counts that element's sites, in the structure's order.", "In our tests on oxides, the gap in r²SCAN with a U missed measured ones by 0.5 eV on average, and was about as often too wide as too narrow."], "caution": "Some of these results are doubtful; see the notes after them.", "structure": {"cell": {"a": 5.028, "c": 24.967}, "sites": [["Sr", "3a", 0, 0, 0], ["Fe", "6c", 0, 0, 0.4289], ["B", "6c", 0, 0, 0.2678], ["O", "3b", 0, 0, 0.5], ["O", "18f", 0.036, 0.7468, 0.2696]], "relaxed_in": "r²SCAN+U (U = 2.5 eV on Fe)", "starting_structure": "a calculated one from the Alexandria database"}, "values": {"magnetic_order": "antiferromagnetic", "kind_of_order_is_decided_in_this_method": true, "net_moment_μB_per_formula_unit": 0.0, "site_moments_μB": {"Fe": [3.68, -3.68], "O2": [0.09, -0.09]}, "list_of_orders": [{"order": "the ground state's order (spins opposed in all of the Fe–Fe pairs at 3.61 Å, 2/3 at 5.02 Å and 2/3 at 5.61 Å)", "energy_meV_per_magnetic_atom": -155}, {"order": "spins opposed in all of the Fe–Fe pairs at 3.61 Å, 2/3 at 5.02 Å and 1/3 at 5.61 Å", "energy_meV_per_magnetic_atom": -155}, {"order": "spins opposed in all of the Fe–Fe pairs at 3.61 Å, none at 5.02 Å and all at 5.61 Å", "energy_meV_per_magnetic_atom": -150}, {"order": "spins opposed in all of the Fe–Fe pairs at 3.61 Å, none at 5.02 Å and none at 5.61 Å", "energy_meV_per_magnetic_atom": -150}, {"order": "parallel spins", "energy_meV_per_magnetic_atom": 0}]}, "ground_state": {"method": "r²SCAN+U", "program": "dft", "energy_above_hull_meV_per_atom": 67}, "notes_on_the_results": {"notes": ["By their coarse meshes of k-points, the list's energies can be several meV off.", "Spins are opposed in all of the Fe–Fe pairs at 3.55 Å and in 2/3 at 5.03 Å. The pairs that O bridges at over 140° are Fe–O–Fe at 3.55 Å (180°), all opposed.", "This is the lowest state found from nine collinear starts. The list's distances and energies, per Fe, are from rougher runs with fewer k-points, on the structure relaxed from parallel spins. With the two compared states relaxed and with the full k-points, this state lies 164 meV per Fe below parallel spins. The list leaves out further states, from −5.8 up.", "In its magnetic order, a distortion shifts atoms by up to 0.01 Å, which is averaged out in the structure that is given."]}}